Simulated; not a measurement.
{"formula": "Sr2LaCu2GaO7", "space_group": "Ima2", "property": "refractive index and optical absorption", "method": {"name": "r²SCAN by independent particles, moved to HSE06's gap, without excitons, local fields, phonons or spin–orbit coupling", "program": "dft", "known_error": "We have no test on magnets, and in our tests on 54 other crystals with direct gaps over 1.2 eV, it missed the refractive index measured below the gap by 3% on average."}, "notes": ["The onsets share the error of HSE06's gap. In our tests on nine magnetic oxides of copper, HSE06's gap was always wider than the measured one, by 1.4 eV on average.", "Coordinates of k are in the reciprocal axes of the conventional cell.", "The remaining notes are on the crystal's structure and ground state.", "r²SCAN can choose the wrong magnetic order, or give one to a crystal that really has none."], "caution": "Some of these results are doubtful; see the notes after them.", "structure": {"cell": {"a": 23.091, "b": 5.568, "c": 5.45}, "sites": [["Sr", "8c", 0.1532, 0.0179, 0], ["La", "4a", 0, 0, 0.0038], ["Cu", "8c", 0.078, 0.5012, 0.0041], ["Ga", "4b", 0.25, 0.5707, 0.9656], ["O", "4b", 0.25, 0.6263, 0.6219], ["O", "8c", 0.0679, 0.2481, 0.2528], ["O", "8c", 0.071, 0.7502, 0.7547], ["O", "8c", 0.1777, 0.0481, 0.5291]], "relaxed_in": "r²SCAN", "starting_structure": "a calculated one from the Materials Project"}, "values": {"refractive_index_at_long_wavelengths": 2.14, "electronic_permittivity": 4.56, "refractive_index_at_589_nm": 2.28, "refractive_index_at_589_nm_by_polarisation": {"along a": 1.98, "along b": 2.43, "along c": 2.4}, "birefringence_at_long_wavelengths": 0.307, "birefringence_at_589_nm": 0.445, "abbe_number": 8.6, "onset_of_direct_absorption_at_1_per_μm_eV": 3.16, "onset_above_band_gap_eV": 0.5, "onset_of_direct_absorption_at_10_per_μm_eV": 3.41, "direct_absorption_at_589_nm_per_μm": 0, "efficiency_of_an_ideal_solar_cell_0.5_μm_thick_by_direct_absorption_percent": 2.5}, "ground_state": {"method": "r²SCAN", "program": "dft", "energy_above_hull_meV_per_atom": 0, "magnetic_order": "antiferromagnetic"}, "notes_on_the_results": {"notes": ["Every transition is moved up by 2.18 eV, which makes the least direct gap 3.15 eV, as in HSE06. The band gap in HSE06 is 2.66 eV, and without phonons nothing is absorbed between the two.", "The transition across r²SCAN's least direct gap, at the zone-boundary point k = (0, 0.5, 0.5), is weak: its Kane energy 2|p|²/m is 0.06 eV, as a mean over polarisations (0.18 along a, 0.00 along b and 0.00 along c). No transition at that point up to 3.0 eV higher has a mean Kane energy of 1 eV.", "The polarisations' onsets lie close together: their spread, from where one reaches 1 per μm to where all do, is 0.05 eV.", "Up to 10 eV, the mean ε₂, smoothed, has peaks of 10 at 3.5 eV and 2.3 at 6.9 eV.", "Sunlight (AM1.5G) offers 4.4 mA/cm² above the band gap of 2.66 eV, of which a film 500 nm thick on a mirror, with no reflection at its front, absorbs 1.2 by direct transitions. With only the radiative loss of a perfect absorber with that gap, a film's efficiency would be 2.5%. With so indirect a gap a real film also absorbs with a phonon's help, as silicon does, and could be far more efficient. That is as uncertain as the absorption near the edge.", "The shift exceeds the gap that it corrects, so the strength of the absorption near the edge is uncertain. Where that absorption is strong, the index is uncertain too, even at long wavelengths. In a magnet one shift for all transitions is crude, and those within an ion's own shell, which colour many such crystals, are missing. r²SCAN misplaces the f levels of La, so the transitions from or to them are unreliable.", "The remaining notes are on the crystal's structure and ground state.", "Without a U, the gap in r²SCAN of a compound with moments on an open d shell can be several times too narrow."]}, "run_times": {"this_property": ["HSE06 single point with band energies (26 atoms, 25 k-points, bands at 5 k-points, spin-polarised): 2.6 min on 16 vCPUs (AMD EPYC).", "r²SCAN single point with independent-particle optics, 2 runs (26 atoms, 147 k-points, spin-polarised): 2.0 min (1 k-point for the optics, 78 empty bands) and 70 min (120 empty bands) on 16 vCPUs (AMD EPYC).", "Together these used 20 vCPU-hours."]}}